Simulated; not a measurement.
{"formula": "Sc3AlGe2", "space_group": "Immm", "property": "relaxed structure and formation energy", "method": {"name": "r²SCAN", "program": "dft", "known_error": "On alloys and other crystals with few anions or none in our tests, it missed measured formation enthalpies by 0.05 eV per atom and volumes by 1.5% on average. Its competing phases and elements may have used any of our builds. Put on one zero, their energies agreed within 0.13 meV per atom in nine of ten, but about one magnetic run in fifty ended in another state."}, "notes": ["A learned potential took the relaxation's first steps, and DFT finished it. No distortion of lower symmetry was looked for, except any that an order of spins or orbitals brings, so the crystal may be unstable against one.", "The hull is built from a list of measured and predicted phases of these elements, in the same method. Most of those were relaxed by a learned potential and then loosely by DFT, which in a few left the potential's cell as it was.", "In our tests the cohesive energies of 22 transition metals missed by 0.4 eV per atom on average, and a compound carries its elements' errors in proportion.", "The states at the Fermi level are averaged over about 0.1 eV.", "A label such as Sc1 counts that element's sites, in the structure's order.", "The formation energy is relative to hcp Sc (ferromagnetic in r²SCAN, unlike the real metal; the moments lower that metal by about 40 meV per Sc atom), fcc Al and diamond Ge.", "Our list of phases has no other structure of this formula, so none was compared."], "values": {"formation_energy_eV_per_atom": -0.801, "energy_above_hull_meV_per_atom": 38, "cohesive_energy_eV_per_atom": 4.71, "band_gap_eV": 0.0, "states_at_fermi_level_per_eV_per_atom": 0.57, "unenhanced_sommerfeld_coefficient_mJ_per_K2_per_mol_of_atoms": 1.35, "density_g_per_cm3": 4.42, "volume_Å3_per_atom": 19.23, "magnetic_order": "none", "dimensions_of_bonding": 3, "is_polar": false, "nearest_neighbours_Å": {"Al–Ge": 2.76, "Sc–Ge": 2.76}, "neighbours": {"Sc1": "4 Ge at 2.82 Å, 4 Al at 2.83 Å and 4 Sc at 3.18 Å [cuboctahedron]", "Sc2": "5 Ge (1 at 2.76 and 4 at 2.88 Å), 6 Sc (2 at 3.18 and 4 at 3.59 Å) and 2 Al at 3.23 Å", "Al": "4 Ge at 2.76 Å and 8 Sc (4 at 2.83 and 4 at 3.23 Å) [cuboctahedron]", "Ge": "2 Al at 2.76 Å and 7 Sc (1 at 2.76, 2 at 2.82 and 4 at 2.88 Å)"}, "shortest_distances_of_other_pairs_Å": {"Ge–Ge": 3.89, "Al–Al": 3.92}, "lowest_mixture_of_other_formulas": [{"formula": "Sc11Al2Ge8", "space_group": "I4/mmm", "share_of_atoms": 0.875, "formation_energy_eV_per_atom": -0.882, "structure_is_from": "the Materials Project"}, {"formula": "ScAl2", "space_group": "Fd-3m", "share_of_atoms": 0.125, "formation_energy_eV_per_atom": -0.53, "structure_is_from": "the Materials Project"}], "energy_above_that_mixture_meV_per_atom": 38}, "structure": {"cell": {"a": 3.919, "b": 4.084, "c": 14.422}, "sites": [["Sc", "2a", 0, 0, 0], ["Sc", "4j", 0.5, 0, 0.1735], ["Al", "2c", 0.5, 0.5, 0], ["Ge", "4j", 0.5, 0, 0.3651]], "relaxed_in": "r²SCAN", "before_relaxation": {"source": "a calculated one from the Alexandria database", "space_group": "Immm", "cell": {"a": 3.924, "b": 4.099, "c": 14.494}, "sites": [["Sc", "2a", 0, 0, 0], ["Sc", "4j", 0.5, 0, 0.1735], ["Al", "2c", 0.5, 0.5, 0], ["Ge", "4j", 0.5, 0, 0.3648]]}}, "notes_on_the_results": {"notes": ["The relaxed crystal is itself among the listed phases, one from Alexandria.", "No lower state came from starting with parallel or opposed spins. The first, coarse run had moments, which died in the relaxation."]}, "run_times": {"relaxation_and_ground_state": ["The learned potential PET-MAD, first guess at the structure, which DFT may not use (6 atoms): 12 s on 4 vCPUs (AMD EPYC).", "r²SCAN single point, 10 runs: from 8 s (6 atoms, 320 k-points, light settings) to 31 s (6 atoms, 320 k-points, spin-polarised, light settings) on 4 vCPUs (AMD EPYC), summing to 2.6 min.", "r²SCAN single point, 2 runs (12 atoms, 200 k-points, spin-polarised, light settings): 9 to 11 s each on 16 vCPUs (AMD EPYC).", "r²SCAN relaxation, 2 runs (6 atoms, 336 k-points, spin-polarised, 6 steps): 16 to 17 s each on 16 vCPUs (AMD EPYC).", "r²SCAN single point with band energies (6 atoms, 392 k-points, bands at 327 k-points): 7 s on 16 vCPUs (AMD EPYC).", "Together these used 27 vCPU-minutes."]}}